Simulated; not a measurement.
{"step": "Ni(CH2CHCH2)(Cp)* → Ni(CH2CHCH2)* + (Cp)*", "covered_by": "Cl*, 9 in the cell, or 7.8 a nm²", "abbreviations": {"Cp": "cyclopentadienyl, C5H5"}, "face": "NiSi₂(111)", "about": "Part of a network of reactions for the thermal atomic layer deposition of NiSi2 on itself. The slab was cut from the crystal at rev-vdW-DF2's lattice (a = 5.437 Å), and is 10.9 Å thick, with its lowest 50% of atoms held and Si outermost. In rev-vdW-DF2 it had the lowest surface energy of 18 endings of 9 low-index faces that aren't polar, each in its smallest cell, at chemical potentials midway between those of the film's equilibria with its two neighbouring solids. In rev-vdW-DF2's tests of this slab with Cl, CO and an adatom, a finer k-mesh than the energies' moved an energy of adsorption by up to 0.02 eV (2.5%), a wider cell (where the site was the same) by 0.009 eV (1.1%), and more held layers by 0.01 eV (1.2%), where the percentages are of those energies' mean size.", "method": "Plane-wave PAW DFT in our DFT code. rev-vdW-DF2 made the structures and vibrations, from starts that learned potentials proposed, and r²SCAN+rVV10, optB88-vdW and RPBE are single points on those structures. optB88-vdW is close kin to rev-vdW-DF2, so their agreement shows little. RPBE has no dispersion, so it binds large fragments too weakly, to the slab and to each other. A star marks what is adsorbed. Energies are electronic, with no zero-point energy unless they say so. PET-MAD ran with D3 dispersion. The slab is Ni36Si72, with its lowest 54 atoms held, in a cell of 1.15 nm² by 32.5 Å, with a dipole correction. Its k-mesh is 2×2 shifted for structures and 3×3 shifted for energies, which are extrapolated from a Gaussian smearing of 0.2 eV. Each energy had a search for lower electronic states. rev-vdW-DF2's also tested for a magnet, and the other methods have spin only where it found one. In a bond or a structure the slab's atoms are marked (s) and the layer's (l), and z is from the slab's highest atom under the layer alone. Atoms count as bonded within 1.22 times the sum of their covalent radii plus 0.1 Å, and hollows of different stacking aren't told apart. Wavenumbers are with the slab held still, so by the reduced mass the stretch of a bond to one of its atoms is too low, by up to about half where that atom is much the lighter. The layer is held still too, so the stretch of a heavy atom's bond to one of its light atoms can be several times too low. The layer's copies are spectators, and whatever the equation names is added to them. Every structure has that same count, which stay whole on the slab but are arranged anew, and its energy is taken against the layer alone, as its own search arranged it, which needn't be the lowest way. What is added can squeeze the spectators into the rest of a small cell, which can cost more than on a wide face at this coverage. Only a metal atom that is added, bare or in a complex, may bond to spectators, and not if one of its ligands is their like. Any other bond to one counts as another species, and so as another step. Whether such a layer would form, or last at a process's temperature, isn't tested here. Each reactant and product is at its lowest found, in a cell of its own with the whole layer. But Ni(CH2CHCH2)(Cp)* was sought by landing the free molecule, so a lower form may lie behind a barrier. A path may pass through such a form, and the values still count from the given one.", "the_layer_alone_in_rev-vdW-DF2": {"copies_by_their_bonds": {"Cl to 1 Si": 9}}, "search": "The learned potential PET-MAD began 32 scans, tried tops in 160 further arrangements of the spectators, and refined the lowest. DFT tried 2 of its lowest paths, and a lower one may exist. Moves between sites, of the spectators too, are taken to be faster than the step.", "known_errors": ["Against 15 barriers of small molecules on Ru, Rh, Ir and NiAl, derived from measurements (three are those of functionals that match molecular beams, one of them RPBE), the mean absolute error was 0.41 eV (46% of the mean size) in rev-vdW-DF2, 0.50 (55%) in r²SCAN+rVV10, 0.35 (39%) in optB88-vdW and 0.16 (18%) in RPBE. On average rev-vdW-DF2 put the 7 from the gas 0.56 eV (77%) too low, the 5 splittings on the surface 0.29 eV (31%) too low and the 3 recombinations 0.28 eV (22%) too high. In rev-vdW-DF2, 29 differences between them of over 0.2 eV (0.87 on average) were 58% off, and 86% had the right sign. So rev-vdW-DF2 missed our pass mark (0.2 eV and 25%, with differences under 50% off and 85% right in sign). RPBE met it. Trends between faces are barely tested. No measured case had a halogen, a precursor or a large ligand, or was on Mo or a silicide.", "In all 26 whole reactions that were checked against tabulated enthalpies (of metal halides, carbonyls and RuO₄), all four methods put the way from the gaseous precursor to the film too far uphill, by a mean 1.6 to 1.9 eV a molecule (47% to 57% of the mean size). Their spread doesn't show this error, and how it's shared among the steps is unknown.", "That check is of clean faces. Among spectators only two values were checked, water's binding among O on Ru and CO's barrier to burning among O on Rh (with 0.44 of a layer, against the measured 0.5), and the mean absolute error was 0.18 eV (20% of the mean size) in rev-vdW-DF2, 0.33 (37%) in r²SCAN+rVV10, 0.18 (21%) in optB88-vdW and 0.27 (30%) in RPBE. These are too few for a pass.", "A lower arrangement may exist. A fragment that is no step's reactant has seldom had such a start.", "Of 161 random states and tops on covered faces, a search twice as long from another seed found one lower by over 0.1 eV for 29 (18%), by 1.12 eV at most, and only a higher one for 25. It found one for 1 of the 2 that had none.", "In 14 random cases with no spin in the narrower cells, VASP's r²SCAN+rVV10 gave the saddles' heights over their two ends within 0.008 eV of this program's on average (1.0% of their mean size), and 0.04 eV at worst."], "outcome": "The top is a saddle that was converged on DFT's forces, with a negative curvature along its mode. DFT relaxations from its two sides gave the structures before and after it. Those could stop at 0.05 eV/Å, so either may be a shelf and no true minimum. It's the highest point of a path of several stages, not all of which DFT followed.", "top_above_the_reactants_eV": {"covered": {"rev-vdW-DF2": 2.62, "r²SCAN+rVV10": 2.77, "optB88-vdW": 2.63, "RPBE": 4.32, "range": "1.70 eV, 55% of their mean size (0.15 eV without RPBE)"}, "clean": {"rev-vdW-DF2": 0.43, "r²SCAN+rVV10": 0.59, "optB88-vdW": 0.4, "RPBE": 0.46}}, "top_above_the_free_molecule_eV": {"covered": {"rev-vdW-DF2": 1.96, "r²SCAN+rVV10": 2.04, "optB88-vdW": 1.79, "RPBE": 4.3, "range": "2.51 eV, 100% of their mean size (0.25 eV without RPBE)", "signs": "agree"}, "clean": {"rev-vdW-DF2": -1.28, "r²SCAN+rVV10": -1.35, "optB88-vdW": -1.44, "RPBE": 0.01}}, "rise_of_the_top_from_the_clean_face_eV": {"rev-vdW-DF2": 3.24, "r²SCAN+rVV10": 3.39, "optB88-vdW": 3.23, "RPBE": 4.29, "range": "1.06 eV, 30% of their mean size (0.16 eV without RPBE)", "signs": "agree"}, "rates": {"about": "By transition-state theory, at kT/h over the highest in free energy of the top and the two sides, with no tunnelling, diffusion or count of equivalent paths. Where two fragments meet, a constant is per site, and is to be multiplied by both coverages. The adsorbate's atoms vibrate harmonically on a rigid slab, with imaginary modes and those under 50 cm⁻¹ raised to that, which understates the entropy of what is loosely bound. They leave out the layer's own vibrations and the entropy of its arrangements. The products apart have no energy here, so no rise to them is counted.", "°C": [200, 300, 400], "forward": {"rev-vdW-DF2_zero_point_change_to_the_top_eV": -0.09, "rev-vdW-DF2_prefactor_over_the_top_at_300_°C_per_s": "3.8e+11", "log10_rate_constant_per_s": {"rev-vdW-DF2": [-15.4, -10.7, -7.3], "r²SCAN+rVV10": [-17.0, -12.0, -8.4], "optB88-vdW": [-15.6, -10.8, -7.4], "RPBE": [-33.5, -25.6, -20.0], "range": [18.1, 14.9, 12.7], "range_without_RPBE": [1.6, 1.3, 1.1]}}, "from_the_gas": {"about": "Of an ideal gas that is trapped at every collision, and then either leaves or takes this step, on 15 sites a nm². It assumes a free way to where the path begins, which may be a ready hole in the layer, so the real chance may be orders of magnitude lower.", "collisions_per_site_and_s_at_10_Pa": [6300.0, 5700.0, 5300.0], "log10_chance_per_collision_if_the_way_in_is_free": {"rev-vdW-DF2": [-26.1, -22.3, -19.6], "r²SCAN+rVV10": [-26.9, -23.0, -20.2], "optB88-vdW": [-24.3, -20.8, -18.4], "RPBE": [-50.9, -42.9, -37.1], "range": [26.6, 22.1, 18.7], "range_without_RPBE": [2.6, 2.2, 1.8]}}}, "in_rev-vdW-DF2": {"apart": {"Ni(CH2CHCH2)(Cp)*": "it lies clear of the slab"}, "along_the_path": {"before": {"eV_against_the_top_on_the_structures_mesh": -0.03, "parting_Ni1–C10_Å": 2.27, "bonded": "Ni to 2 Si; C to 1 Si; Ni to a spectator's Cl"}, "top": {"eV_against_the_top_on_the_structures_mesh": 0.0, "parting_Ni1–C10_Å": 2.7, "bonded": "Ni to 2 Si; C to 1 Si; Ni to a spectator's Cl"}, "after": {"eV_against_the_top_on_the_structures_mesh": -0.17, "parting_Ni1–C10_Å": 4.25, "bonded": "Ni to 1 Ni and 2 Si; C to 1 Si; Ni to a spectator's Cl"}}, "at_the_top": {"bonds_to_the_slab_Å": {"Ni1–Si(s)": [2.2, 2.42], "C7–Si(s)": [1.92]}, "own_bonds_Å": {"Ni1–C2": 2.06, "Ni1–C5": 2.1, "C2–C5": 1.4, "C5–C7": 1.49, "C10–C12": 1.44, "C12–C14": 1.38, "C14–C16": 1.46, "C10–C18": 1.44, "C16–C18": 1.38}, "bader_charge_e": -0.49, "bader_charges_e": {"Ni1": 0.17, "C2": -0.18, "C5": -0.07, "C7": -0.64, "C10": -0.1, "C12": -0.05, "C14": -0.06, "C16": -0.05, "C18": -0.06}, "work_function_eV": {"the_layer_alone": 5.79, "with_it": 5.21}, "moment_of_the_cell_μB": 0.78, "wavenumbers_cm-1": "47i 52 68 92 104 116 135 148 166 175 223 260 340 353 416 449 536 542 548 674 687 708 718 743 769 857 868 873 897 925 936 988 996 1044 1055 1102 1114 1164 1186 1227 1253 1272 1354 1373 1376 1468 1474 2915 3001 3035 3051 3106 3115 3123 3135 3142 3156", "to_the_nearest_spectators_Å": ["Ni1–Cl(l) 2.27", "H4–Cl(l) 2.47", "H9–Cl(l) 2.52"], "structure_Å": "Ni1 0.00 0.00 1.83; C2 0.25 1.80 2.80; H3 -0.44 1.66 3.64; H4 0.16 2.77 2.29; C5 1.49 1.16 2.74; H6 1.76 0.46 3.53; C7 2.60 1.72 1.91; H8 2.78 2.77 2.20; H9 3.53 1.17 2.08; C10 -1.37 -0.67 4.05; H11 -1.53 -1.53 3.41; C12 -2.35 0.36 4.30; H13 -3.26 0.52 3.74; C14 -1.90 1.10 5.37; H15 -2.40 1.96 5.82; C16 -0.63 0.54 5.83; H17 -0.05 0.91 6.67; C18 -0.33 -0.54 5.03; H19 0.53 -1.20 5.12; Si(s) 0.59 -1.56 0.08; Si(s) -0.81 1.52 0.46; Si(s) 2.40 1.77 0.00; Cl(l) 0.95 -2.02 2.26; Cl(l) 0.67 5.17 2.03; Cl(l) 6.02 1.49 2.05"}}, "notes": ["Ni(CH2CHCH2)(Cp)* is bound differently on the clean face (Ni to 1 Si; C to 1 Si), so the two faces' values are of unlike states.", "On the clean face, the reactants are still whole on both sides of the saddle, so it only changes how they're bound.", "The two faces' tops are bound in unlike ways, so their difference includes a change of path."], "doubts": ["The barrier to getting through the layer from the gas has no estimate here, and may be what limits this step."], "notes_on_the_results": {"doubts": ["The top, with the layer, moves an atom of the slab by about 1.06 Å, so it doesn't simply lie on the face as that was cut."]}, "run_times": ["a search for a fragment's layers with the learned potential PET-MAD (126 atoms): 3,204 s on 16 vCPUs (AMD EPYC).", "anneals by molecular dynamics, and relaxations with a learned potential, and not DFT (117 atoms): 28 s on one shared H100.", "relaxations with a learned potential, and not DFT (117 atoms): 1 s on one shared H100.", "rev-vdW-DF2 relaxation of a slab in our DFT code, 2 runs (117 atoms): 87 to 160 s each on 16 vCPUs (AMD EPYC).", "rev-vdW-DF2 single point on a slab in our DFT code, with a search for lower electronic states, 3 runs (117 atoms): 49 to 599 s each on 16 vCPUs (AMD EPYC, Intel Xeon).", "a search for a fragment's poses with the learned potential PET-MAD (127 atoms): 819 s on 16 vCPUs (AMD EPYC).", "a search for a step's saddles with the learned potential PET-MAD, 2 runs (127 to 136 atoms): 2,595 to 5,720 s each on 16 vCPUs (AMD EPYC).", "a search for a fragment's poses among spectators with the learned potential PET-MAD (136 atoms): 1,601 s on 16 vCPUs (AMD EPYC).", "rev-vdW-DF2 search for a saddle and its ends in our DFT code, with the learned potential PET-MAD choosing the steps (136 atoms): 2,780 s on 16 vCPUs (AMD EPYC).", "r²SCAN+rVV10 single point on a slab in our DFT code, with a search for lower electronic states (117 atoms): 202 s on 16 vCPUs (AMD EPYC).", "optB88-vdW single point on a slab in our DFT code, with a search for lower electronic states (117 atoms): 56 s on 16 vCPUs (Intel Xeon).", "RPBE single point on a slab in our DFT code, with a search for lower electronic states (117 atoms): 91 s on 16 vCPUs (Intel Xeon).", "rev-vdW-DF2 single point on a slab in our DFT code, with a search for lower electronic states (136 atoms): 526 s on 32 vCPUs (Intel Xeon).", "r²SCAN+rVV10 single point on a slab in our DFT code, with a search for lower electronic states (136 atoms): 917 s on 32 vCPUs (AMD EPYC).", "optB88-vdW single point on a slab in our DFT code, with a search for lower electronic states (136 atoms): 405 s on 32 vCPUs (AMD EPYC).", "RPBE single point on a slab in our DFT code, with a search for lower electronic states (136 atoms): 335 s on 32 vCPUs (Intel Xeon).", "rev-vdW-DF2 force constants of an adsorbate by finite differences in our DFT code, 4 runs (136 atoms): 1,298 to 2,164 s each on 16 vCPUs (AMD EPYC, Intel Xeon)."]}